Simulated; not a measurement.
{"formula": "Co7Pt3", "space_group": "C2/m", "property": "magnetocrystalline anisotropy and orbital moments", "method": {"name": "r²SCAN with spin–orbit coupling, in the projected form, by second variation, summed by tetrahedra, without the spins' canting", "program": "dft", "known_error": "On 20 ferromagnetic metals in our tests, given their measured structures and orders, it had the measured easy direction for 16 and the anisotropy constant within a factor of two for 10, but another order can reverse its sign. r²SCAN has no unique form for spins that can tilt. On 60 random magnets with small cells, in the DFT code but with smearing, older PAW data and coarser k-meshes, the spin–orbit part in its multicollinear form, which we trust less, differed from the projected form's by a median of 21%, and had the other sign for 6."}, "notes": ["The anisotropy field is 2K/M, the magnetic hardness is √(K/μ₀M²), and the bound on the energy product is for a coercivity as large as that field.", "With so heavy an element, second variation can be a third off a self-consistent result.", "The anisotropy is for 0 K, and includes the dipolar energy. We haven't tested the orbital moments against measurements.", "An element's sites are numbered as they come in the structure.", "The remaining notes are on the crystal's structure and ground state.", "r²SCAN puts the magnetic metals Cr, Fe and Co too low in energy beside many of their compounds, so one that has been made can seem unstable, most of all where that element is among its competing phases.", "r²SCAN can give a metal moments that are too large, or that the real one lacks, and can choose the wrong order."], "values": {"anisotropy_constant_MJ_per_m3": 0.96, "anisotropy_energy_meV_per_magnetic_atom": 0.11, "easy_axis": "[0.36 0 1]", "hard_axis": "[−0.44 0 1]", "direction_is_clear_of_the_k_point_error": true, "anisotropy_field_T": 1.7, "magnetic_hardness_parameter": 0.78, "bound_on_the_energy_product_kJ_per_m3": 395, "spin_magnetisation_T": 1.41, "orbital_moments_μB": {"spins along [0.36 0 1]": {"Co1": 0.074, "Co2": 0.075, "Co3": 0.056, "Co4": 0.079, "Pt1": 0.087, "Pt2": 0.088}, "spins along b": {"Co1": 0.068, "Co2": 0.076, "Co3": 0.078, "Co4": 0.077, "Pt1": 0.097, "Pt2": 0.094}}}, "structure": {"cell": {"a": 13.283, "b": 3.695, "c": 5.198, "beta": 102.73}, "sites": [["Co", "2a", 0, 0, 0], ["Co", "4i", 0.2, 0, 0.5956], ["Co", "4i", 0.4005, 0, 0.6997], ["Co", "4i", 0.4052, 0, 0.1948], ["Pt", "2c", 0, 0, 0.5], ["Pt", "4i", 0.1969, 0, 0.1068]], "relaxed_in": "r²SCAN", "starting_structure": "a calculated one from the Alexandria database"}, "ground_state": {"method": "r²SCAN", "program": "dft", "energy_above_hull_meV_per_atom": 41, "magnetic_order": "ferromagnetic"}, "notes_on_the_results": {"notes": ["Spin–orbit coupling is added to the collinear state by second variation. In r²SCAN the spin moments within atomic spheres are Co1 2.11, Co2 2.14, Co3 2.05, Co4 2.15, Pt1 0.35, Pt2 0.36 μB. The magnetic atoms are taken to be those of Co1, Co2, Co3 and Co4.", "The easiest direction is [0.36 0 1]. Spins along b cost 0.106 meV per magnetic atom more, and along [−0.44 0 1], the hardest, 0.274. The barrier between the first two is K = 0.96 MJ/m³, to within about 0.12 from the k-points and how they are summed.", "In meV per magnetic atom, the energy along b less that along [0.36 0 1] is made of +0.112 from spin–orbit coupling in second variation with smearing, −0.003 from removing the smearing and −0.003 from the dipolar fields between the atoms (without a sample's shape). Half the change in each element's spin–orbit energy is Co −0.150, Pt +0.230. That splits what two elements cause together equally between them, and would add up to the first part if second order were exact.", "Orbital moments are means over a site's atoms, projected on orthogonalised (Löwdin) atomic orbitals, in second variation, and positive where parallel to the atom's spin.", "The dipolar part is summed over the spin density of the run without spin–orbit coupling. It leaves out each atom's field on itself, taking an atom to be all the points that lie nearest to it.", "In its projected form, r²SCAN sees the spin density only along the direction that is being tested, so a tilt of the spins away from that direction has no exchange field. Symmetry lets the spins cant when they lie along some of these directions. The projected form leaves out the energy of that canting, which can exceed the whole anisotropy, and reverse its sign.", "The finest k-mesh has 9,072 points. The directions' energies are summed on it by tetrahedra, which have no smearing but converge more slowly with the k-mesh. The density, the spin and orbital moments and the elements' shares have a Gaussian smearing of 0.1 eV. The PAW data and the cutoff, of 627 eV, are the defaults of the DFT code."]}, "run_times": {"this_property": ["r²SCAN single point (10 atoms, 336 k-points, spin-polarised): 3.0 min on 8 vCPUs (Intel Xeon).", "NumPy and SciPy, dipolar sum over the spin density: 10 s on 8 vCPUs (Intel Xeon).", "r²SCAN single point with force-theorem magnetic anisotropy, continued from the converged state, 2 runs (10 atoms, 336 k-points, spin-polarised): 26 min (2,688-point k-mesh for the non-self-consistent bands) and 46 min (9,072-point k-mesh for the non-self-consistent bands) on 8 vCPUs (Intel Xeon).", "Together these used 10 vCPU-hours."]}}